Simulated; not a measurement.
{"formula": "NdCrAsO", "space_group": "P4/nmm", "property": "band gap", "method": {"name": "HSE06, without phonons or spin–orbit coupling", "program": "our DFT code", "known_error": "In our tests HSE06 left no gap in two magnets that are measured to have one of about 1 eV or more."}, "notes": ["The calculation keeps the crystal's symmetry, so it could miss a gap that needs orbitals or charges to order, or atoms to pair.", "The remaining notes are on the crystal's structure and ground state.", "Nd is calculated as trivalent, with its 4f electrons held in the core, so their moment and levels are left out. Its PAW file is pslibrary's, regenerated with an added f projector that was set by agreement with VASP.", "r²SCAN can give a metal moments that are too large, or that the real one lacks, and can choose the wrong order.", "r²SCAN puts the magnetic metals Cr, Fe and Co too low in energy beside many of their compounds, so this crystal's energy above the hull may be too high."], "structure": {"origin_choice": 2, "cell": {"a": 4.017, "c": 8.993}, "sites": [["Nd", "2c", 0.25, 0.25, 0.3676], ["Cr", "2a", 0.75, 0.25, 0], ["As", "2c", 0.25, 0.25, 0.8296], ["O", "2b", 0.75, 0.25, 0.5]], "relaxed_in": "r²SCAN", "starting_structure": "a measured one from the Crystallography Open Database"}, "values": {"band_gap_eV": 0.0}, "ground_state": {"method": "r²SCAN", "program": "our DFT code", "energy_above_hull_meV_per_atom": 16, "band_gap_eV": 0.0, "magnetic_order_without_4f_moments": "antiferromagnetic"}, "run_times": {"this_property": ["Our DFT code, HSE06 single point with band energies (16 atoms, 50 k-points, bands at 6 k-points, spin-polarised): 10 min on 16 vCPUs (AMD EPYC).", "Our DFT code, PBEsol+U single point, 2 runs (16 atoms, 16 k-points, spin-polarised): 9 to 10 s each on 4 vCPUs (AMD EPYC).", "Our DFT code, PBEsol+U search for the lowest filling of the orbitals (16 atoms, 16 k-points, spin-polarised, light settings): 2.1 min on 4 vCPUs (AMD EPYC).", "Our DFT code, HSE06 single point (16 atoms, 50 k-points, spin-polarised): 5.1 min on 16 vCPUs (AMD EPYC).", "Together these used 4.3 vCPU-hours."]}}